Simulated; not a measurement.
{"formula": "Cs3CeNp3S8", "space_group": "R-3m", "property": "relaxed structure and formation energy", "method": {"name": "r²SCAN+rVV10", "program": "dft", "known_error": "On compounds of Pa to Cm in our tests, with or without rVV10, it missed over 50 measured formation enthalpies by 0.07 to 0.08 eV per atom and 147 volumes by 2.2% on average."}, "notes": ["A learned potential took the relaxation's first steps, and DFT finished it. No distortion of lower symmetry was looked for, except any that an order of spins or orbitals brings, so the crystal may be unstable against one.", "The values with spin–orbit coupling rest on a further run, with no atom moved and the spins started along c. All the others leave it out. With Pa to Cm we haven't tested the coupling's effect on the formation energy against measurement, and it can differ much between functionals and between programs.", "The hull is built from a list of measured and predicted phases of these elements, in the same method. Most of those were relaxed by a learned potential and then loosely by DFT, which in a few left the potential's cell as it was.", "In our tests the cohesive energies of Th to Cm missed by up to 1 eV per atom.", "The states at the Fermi level are averaged over about 0.1 eV.", "A label such as S1 counts that element's sites, in the structure's order.", "The formation energy is relative to bcc Cs, fcc Ce, α-Np and orthorhombic S₈.", "Our list of phases has no other structure of this formula, so none was compared.", "r²SCAN leaves the 4f electron of trivalent Ce at the Fermi level, which can make an insulator a metal. A partly filled 4f shell has several states in r²SCAN, and a calculation can end in one that is up to 0.1 eV per atom above the lowest.", "A partly filled 5f shell has several states in r²SCAN, and a calculation can end in one that is up to 0.1 eV per atom above the lowest, with another gap and another ranking of the magnetic orders.", "The moments on neptunium are the spins alone, without the orbital moment, which opposes the spin and is usually as large or larger. The real moments on neptunium, and their order, may be quite different, or they may vanish.", "Neptunium has no stable isotope, so this crystal is radioactive.", "r²SCAN+rVV10 can give a metal moments that are too large, or that the real one lacks, and can choose the wrong order.", "The moment on Ce is the spin alone, without the orbital moment, which opposes the spin and is usually larger."], "caution": "Some of these results are doubtful; see the notes after them.", "structure": {"cell": {"a": 8.25, "c": 24.298}, "sites": [["Cs", "9d", 0.5, 0, 0.5], ["Ce", "3a", 0, 0, 0], ["Np", "9e", 0.5, 0, 0], ["S", "6c", 0, 0, 0.2728], ["S", "18h", 0.1654, 0.8346, 0.6062]], "relaxed_in": "r²SCAN+rVV10", "before_relaxation": {"source": "a calculated one from the Alexandria database", "space_group": "R-3m", "cell": {"a": 8.225, "c": 24.483}, "sites": [["Cs", "9d", 0.5, 0, 0.5], ["Ce", "3a", 0, 0, 0], ["Np", "9e", 0.5, 0, 0], ["S", "6c", 0, 0, 0.2747], ["S", "18h", 0.1641, 0.8359, 0.6076]]}}, "values": {"formation_energy_eV_per_atom": -1.976, "energy_above_hull_meV_per_atom": 4, "cohesive_energy_eV_per_atom": 5.05, "band_gap_eV": 0.0, "states_at_fermi_level_per_eV_per_atom": 0.55, "unenhanced_sommerfeld_coefficient_mJ_per_K2_per_mol_of_atoms": 1.3, "density_g_per_cm3": 5.24, "volume_Å3_per_atom": 31.83, "magnetic_order": "ferromagnetic", "kind_of_order_is_decided_in_this_method": false, "net_moment_μB_per_formula_unit": 12.0, "formation_energy_with_spin_orbit_eV_per_atom": -1.94, "band_gap_with_spin_orbit_eV": 0.0, "states_at_fermi_level_with_spin_orbit_per_eV_per_atom": 0.59, "dimensions_of_bonding": 3, "is_polar": false, "nearest_neighbours_Å": {"Np–S": 2.79, "Ce–S": 2.81, "Cs–S": 3.51}, "neighbours": {"Cs": "6 S (2 at 3.51 and 4 at 3.52 Å)", "Ce": "6 S at 2.81 Å [CeS₆ octahedron, angles 85 to 95°]", "Np": "6 S (4 at 2.79 and 2 at 2.80 Å) [NpS₆ octahedron, angles 85 to 95°]", "S1": "3 Np at 2.80 Å and 3 Cs at 3.51 Å", "S2": "2 Np at 2.79 Å, 1 Ce at 2.81 Å and 2 Cs at 3.52 Å"}, "lowest_mixture_of_other_formulas": [{"formula": "Cs2Np3S6", "space_group": "C2/m", "share_of_atoms": 0.733, "formation_energy_eV_per_atom": -1.925, "structure_is_from": "Alexandria"}, {"formula": "CsCeS2", "space_group": "P6_3/mmc", "share_of_atoms": 0.267, "formation_energy_eV_per_atom": -2.132, "structure_is_by_analogy": true}], "energy_above_that_mixture_meV_per_atom": 4}, "notes_on_the_results": {"notes": ["Through its 6 S, Ce shares edges with 6 Np. Through its 6 S, Np shares edges with 2 Ce and 4 Np. That count leaves out Cs.", "The magnetic order is undecided, since the lowest states are too close to rank with confidence.", "Its Fermi level lies about 0.2 eV below a gap of about 0.5 eV, with 1 hole between them for every 15 atoms. r²SCAN puts the filled 5f levels of neptunium too high and the empty ones too low, which can close a gap, and then makes its magnetic order unreliable."]}, "run_times": {"relaxation_and_ground_state": ["The learned potential PET-OMat, first guess at the structure, which DFT may not use (15 atoms): 12 s on 4 vCPUs (AMD EPYC).", "r²SCAN+rVV10 single point (15 atoms, 25 k-points, spin-polarised): 3.9 min on 4 vCPUs (Intel Xeon).", "r²SCAN+rVV10 single point, 17 runs (spin-polarised): from 31 s (15 atoms, 50 k-points, light settings) to 7.6 min (30 atoms, 64 k-points, light settings) on 16 vCPUs, summing to 59 min.", "r²SCAN+rVV10 single point (60 atoms, 64 k-points, spin-polarised, light settings): 2.4 h on 32 vCPUs (Intel Xeon).", "r²SCAN+rVV10 relaxation (15 atoms, 108 k-points, spin-polarised, 5 steps): 2.1 min on 16 vCPUs (AMD EPYC).", "r²SCAN+rVV10 single point with band energies, 2 runs (15 atoms, 200 k-points, spin-polarised): 80 s (bands at 35 k-points) and 4.1 min (bands at 65 k-points) on 16 vCPUs.", "r²SCAN+rVV10 single point with density of states (15 atoms, 50 k-points, 400-point k-mesh for the density of states, spin-polarised): 1.8 min on 16 vCPUs (Intel Xeon).", "r²SCAN+rVV10+SOC single point with density of states, with its SCF unconverged (15 atoms, 50 k-points, 400-point k-mesh for the density of states): 4.4 min on 16 vCPUs (AMD EPYC).", "r²SCAN+rVV10+SOC single point with density of states (15 atoms, 50 k-points, 400-point k-mesh for the density of states): 38 min on 32 vCPUs (Intel Xeon).", "Together these used 117 vCPU-hours."]}}